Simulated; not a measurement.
{"title": "SiH₃* + H* → SiH₂* + H₂(g), at the two atoms of one dimer (Ge–SiH₃ and Ge–H) on otherwise H-covered Ge(001)-2×1", "sort": "elimination from an adsorbed fragment", "process": "epitaxy on Ge from the vapour, or its doping, pretreatment or contamination", "equation": "SiH₃* + H* → SiH₂* + H₂(g)", "surface": "H-covered Ge(001)-2×1: rows of dimers, eight to a cell. Each dangling bond bears H, except at the reacting site. The site is the two atoms of one dimer (Ge and Ge), of which the first bears SiH₃ and the second H. In the equation, * marks a group on the surface.", "series": [{"series": "elimination from an adsorbed fragment, as the crystal changes (reaction: SiH₃* + H* → SiH₂* + H₂(g); face: (001)-2×1; cover of the other sites: H; site: the two atoms of one dimer)", "what_changes": "the crystal", "here": "Ge, at the two atoms of one dimer (Ge–SiH₃ and Ge–H)"}, {"series": "elimination from an adsorbed fragment, as the reaction changes (crystal: Ge; face: (001)-2×1; cover of the other sites: H; site: the two atoms of one dimer)", "what_changes": "the reaction", "here": "SiH₃* + H* → SiH₂* + H₂(g), at the two atoms of one dimer (Ge–SiH₃ and Ge–H)"}, {"series": "elimination from an adsorbed fragment, as the face changes (reaction: SiH₃* + H* → SiH₂* + H₂(g); crystal: Ge; cover of the other sites: H)", "what_changes": "the face", "here": "(001)-2×1, at the two atoms of one dimer (Ge–SiH₃ and Ge–H)"}, {"series": "elimination from an adsorbed fragment, as the site changes (reaction: SiH₃* + H* → SiH₂* + H₂(g); crystal: Ge; face: (001)-2×1; cover of the other sites: H)", "what_changes": "the site", "here": "at the two atoms of one dimer (Ge–SiH₃ and Ge–H)"}], "method": {"slab": "The slab has 7 atomic layers, and was built at the bulk's r²SCAN+rVV10 lattice constants. Its lowest two layers are held, as is the underside's ending of H. The top's reconstruction and cover were chosen, and weren't tested against others. For this record DFT relaxed all but the 64 held atoms of the slab's 163 (Ge₁₁₂SiH₅₀), in a periodic cell of 16.00 by 16.00 Å at 90° (2.56 nm²) that is 27.5 Å high.", "dft": "Plane-wave PAW DFT in our DFT code, with a cutoff of 510 eV (around which the plane waves fade out), the single k-point (0.25, 0.25), Gaussian smearing of 0.02 eV and a dipole correction. Each gas is one molecule in a box, at the same cutoff. Structures were converged on r²SCAN+rVV10's own forces, to 0.03 eV/Å unless a doubt says otherwise, by our optimiser, in which a learned potential only chooses the next point. Each energy is then a single point with a search for lower electronic states, magnetic ones included. The values in HSE06-D3(BJ), rev-vdW-DF2 and RPBE are such single points on r²SCAN+rVV10's structures, and not those methods' own minima or saddles. RPBE has no dispersion term, so can put a state that dispersion binds, as it does a large adsorbed molecule, far too high.", "search": "Paths were searched with the potential PET-MAD (PET-MAD-S 1.6, learned from r²SCAN without spin), with D3(BJ) added. From 6 choices of reacting atoms it relaxed 95 poses with the bonds half made, tried to climb from 3 of them to saddles, and drove the bonds from 10 other starts, and found 10 paths, repeats included. The choices were of these sorts: the group's H leaves with the other site's H; the group's H leaves with the other site's H, and its Si atom bonds to that site. 2 of the lowest paths were then tried in DFT. The record gives one that runs downhill from the gas if there is one, and otherwise the lowest, preferring those without side reactions. Each saddle has a negative curvature in DFT, and was followed down on both sides. A lower path, or another reaction altogether, may exist.", "zero_point_terms": "They are harmonic, from the vibrations of 9 atoms at and around the reacting bonds, with all the others held. Each is for r²SCAN+rVV10's own states, and needn't suit a method whose value is between others.", "warnings": "The optimiser's points go through the program's interface for dynamics, which can warn of a trajectory's energy whenever the search jumps to an unrelated structure. A real change of electronic state at a given structure shows against its single point, and is then listed as a doubt."}, "known_errors": ["This sort of step hasn't been checked against measurements. Where 17 of our saddles' energies from the gas were set against experiments, mostly for small molecules on silicon and metals, r²SCAN+rVV10 was off by 0.38 eV on average (70% of their mean size), and too low in 16. On the same structures the error was 0.30 eV (55%) in rev-vdW-DF2, 0.28 eV (51%) in RPBE.", "In 94 random steps of this kind, a second search with two to four times the tries found a path more than 0.1 eV lower, or one with no barrier, in 6, where barriers averaged 1.0 eV. Six slower ones hadn't ended, and neither search can find a mechanism that wasn't among its routes.", "On our structures, mostly of non-metals, VASP's single points repeated 133 of r²SCAN+rVV10's barriers to 0.008 eV on average (1% of their mean size), and 159 reaction energies to 0.012 eV (1%). A finer k-mesh moved such values by under 0.01 eV on average (under 1%), and by 0.17 eV at most.", "Energies are electronic ones, extrapolated to no smearing, with no zero-point, thermal or entropy terms and no spin–orbit coupling. They hold for this slab and coverage, and the slab's size wasn't varied for this case."], "doubts": ["Some of these results are doubtful; see the notes after them."], "reacting_bonds": {"site_and_mechanism": "the group's H leaves with the other site's H", "bonds_to_form": ["H163–H159"], "bonds_to_break": ["Si160–H163", "Ge12–H159"]}, "outcome": "One saddle was found on the path.", "values": [{"quantity": "barrier", "definition": "The energy of the saddle less that of the surface before the step.", "eV": {"r²SCAN+rVV10": 2.39, "HSE06-D3(BJ)": 2.44, "rev-vdW-DF2": 2.07, "RPBE": 2.14}, "agreement": "The slab's 3 methods with dispersion span 0.37 eV, or 15% of r²SCAN+rVV10's value.", "zero_point_term_to_add_eV": {"r²SCAN+rVV10": -0.15}}, {"quantity": "reverse barrier", "definition": "The energy of the saddle less that of the path's end.", "eV": {"r²SCAN+rVV10": 0.11, "HSE06-D3(BJ)": 0.11, "rev-vdW-DF2": -0.05, "RPBE": 0.07}, "agreement": "The slab's 3 methods with dispersion disagree on the sign, and span 0.16 eV, or 145% of r²SCAN+rVV10's value.", "zero_point_term_to_add_eV": {"r²SCAN+rVV10": 0.02}}, {"quantity": "largest rise", "definition": "Each method's own largest rise from one state to a later one, between the reactants and the products, among the states that it calculated. In r²SCAN+rVV10 it's from the surface before the step to the saddle.", "eV": {"r²SCAN+rVV10": 2.39, "HSE06-D3(BJ)": 2.44, "rev-vdW-DF2": 2.17, "RPBE": 2.14}, "agreement": "The slab's 3 methods with dispersion span 0.27 eV, or 11% of r²SCAN+rVV10's value.", "zero_point_term_to_add_eV": {"r²SCAN+rVV10": -0.15}}, {"quantity": "reaction energy", "definition": "The energy of the products apart less that of the surface before the step. It's negative where the step releases energy. The surface after was relaxed from this path's end, and may not be in its lowest form.", "eV": {"r²SCAN+rVV10": 2.31, "HSE06-D3(BJ)": 2.38, "rev-vdW-DF2": 2.17, "RPBE": 2.06}, "agreement": "The slab's 3 methods with dispersion agree on the sign, and span 0.21 eV, or 9% of r²SCAN+rVV10's value. RPBE, without dispersion, has the same sign as r²SCAN+rVV10.", "zero_point_term_to_add_eV": {"r²SCAN+rVV10": -0.19}}, {"quantity": "reaction energy to the lowest product found", "definition": "The same equation's energy, to the lowest product of a separate search over sites and conformers, which a learned potential proposed and DFT relaxed. No path to that product was calculated. This case's series take this value. Its route or site, before it relaxed: the group's H leaves with the other site's H, and its Si atom bonds to that site. In it Ge12 is bonded to Si160, Ge28, Ge24 and Ge11; Si160 is bonded to H161, H163, Ge12 and Ge11. Its total moment in r²SCAN+rVV10 is 0.0 μB, unlike that of the surface after the step.", "eV": {"r²SCAN+rVV10": 1.19, "HSE06-D3(BJ)": 1.28, "rev-vdW-DF2": 1.08, "RPBE": 1.02}, "agreement": "The slab's 3 methods with dispersion agree on the sign, and span 0.20 eV, or 17% of r²SCAN+rVV10's value. RPBE, without dispersion, has the same sign as r²SCAN+rVV10."}, {"quantity": "reaction energy before anything leaves", "definition": "The energy of the path's end less that of the surface before the step.", "eV": {"r²SCAN+rVV10": 2.28, "HSE06-D3(BJ)": 2.33, "rev-vdW-DF2": 2.12, "RPBE": 2.07}, "agreement": "The slab's 3 methods with dispersion agree on the sign, and span 0.21 eV, or 9% of r²SCAN+rVV10's value. RPBE, without dispersion, has the same sign as r²SCAN+rVV10.", "zero_point_term_to_add_eV": {"r²SCAN+rVV10": -0.17}}, {"quantity": "desorption energy of what leaves", "definition": "The energy of the products apart less that of the path's end. It includes the surface's relaxation afterwards, and no barrier to it was searched for.", "eV": {"r²SCAN+rVV10": 0.03, "HSE06-D3(BJ)": 0.05, "rev-vdW-DF2": 0.05, "RPBE": -0.01}, "agreement": "The slab's 3 methods with dispersion agree on the sign, and span 0.02 eV.", "zero_point_term_to_add_eV": {"r²SCAN+rVV10": -0.02}}], "rate_constants": {"about": "log₁₀ of rates in s⁻¹ over one saddle at one site, by harmonic transition-state theory. Each takes its method's energies, and r²SCAN+rVV10's quantum vibrations of the atoms that the zero-point terms cover, with those under 50 cm⁻¹ raised to that. The spread is that of the methods with dispersion. It isn't the whole error, since tunnelling, other paths, anharmonic motion and the other atoms' entropy are left out. None is given where a barrier is too low for the theory, or from a molecule that the method binds by under 3kT. They haven't been checked against measurements, and aren't rates of growth or etching.", "tables": [{"of": "From the surface before the step over the saddle.", "rates": [{"celsius": 300, "log10_per_second": {"r²SCAN+rVV10": -5.2, "HSE06-D3(BJ)": -5.7, "rev-vdW-DF2": -2.4, "RPBE": -3.1}, "spread_in_decades": 3.3}, {"celsius": 400, "log10_per_second": {"r²SCAN+rVV10": -2.1, "HSE06-D3(BJ)": -2.5, "rev-vdW-DF2": 0.3, "RPBE": -0.3}, "spread_in_decades": 2.8}, {"celsius": 500, "log10_per_second": {"r²SCAN+rVV10": 0.2, "HSE06-D3(BJ)": -0.1, "rev-vdW-DF2": 2.3, "RPBE": 1.8}, "spread_in_decades": 2.4}]}]}, "states": {"about": "All of these are r²SCAN+rVV10's, unless a key names another method. An atom's number is its place in the cell, and a bonded neighbour is any atom within about 1.3 times the sum of the covalent radii, which at a saddle can be a mere contact. Energies count from the surface before the step, with any arriving gas far away. An imaginary wavenumber is from DFT's curvature along a direction that the optimiser's model gave, so its size is a lower limit. Stiff vibrations are the harmonic ones above 1300 cm⁻¹, of the atoms around the reacting bonds alone. Bader's charges are left out where their basins were doubtful, and on a slab with covalent bonds between like atoms, where their signs can mislead. Löwdin's are on another scale, and are too positive by the electrons that their orbitals miss, as their mean shows. Atoms' moments are Hirshfeld's. A slab's gap and edges are those of the whole thin slab at its k-points, surface states and underside included, so they aren't the material's own. Those points omit Γ, so they can overstate even the slab's gap, and serve only to compare states. Where a molecule has no bound empty level, its LUMO is a state of its box. The dipole is the whole cell's, and is positive where its positive end is on top.", "in_order": [{"state": "the surface before the step", "is": "a minimum", "energy_eV": 0.0, "lengths_Å": {"H163–H159": 3.79, "Si160–H163": 1.48, "Ge12–H159": 1.54}, "stiff_vibrations_per_cm": [2042, 2202, 2215, 2217], "bonded_neighbours_Å": {"Ge12": "H159 1.54, Ge28 2.45, Ge24 2.45, Ge11 2.50", "H159": "Ge12 1.54", "Si160": "H163 1.48, H162 1.48, H161 1.49, Ge11 2.37", "H163": "Si160 1.48"}, "loewdin_charges_e": {"Ge12": 0.1, "H159": -0.02, "Si160": 0.44, "H163": -0.07, "mean of all atoms": 0.03}, "gap_eV": {"r²SCAN+rVV10": 1.78, "HSE06-D3(BJ)": 2.17}, "band_edges_from_the_vacuum_eV": {"r²SCAN+rVV10": {"highest_filled": -5.11, "lowest_empty": -3.33}, "HSE06-D3(BJ)": {"highest_filled": -5.29, "lowest_empty": -3.12}}, "dipole_e_Å": 0.2}, {"state": "the path's start", "is": "a minimum", "energy_eV": 0.03, "lengths_Å": {"H163–H159": 3.42, "Si160–H163": 1.48, "Ge12–H159": 1.54}}, {"state": "the saddle", "is": "a saddle", "energy_eV": 2.39, "lengths_Å": {"H163–H159": 0.77, "Si160–H163": 2.49, "Ge12–H159": 2.56}, "angles_deg": {"Si160–H163–H159": 130, "Ge12–H159–H163": 133}, "imaginary_wavenumber_per_cm": 182, "stiff_vibrations_per_cm": [2209, 2242, 3795], "bonded_neighbours_Å": {"Ge12": "Ge28 2.49, Ge24 2.49, Ge11 2.59", "H159": "H163 0.77", "Si160": "H161 1.48, H162 1.48, Ge11 2.31", "H163": "H159 0.77"}, "loewdin_charges_e": {"Ge12": 0.0, "H159": 0.04, "Si160": 0.36, "H163": 0.01, "mean of all atoms": 0.03}, "moments_muB": {"cell": 0.0, "Si160": -0.46, "Ge12": 0.3}, "gap_eV": {"r²SCAN+rVV10": 0.76, "HSE06-D3(BJ)": 1.02}, "dipole_e_Å": 0.29}, {"state": "the path's end", "is": "a minimum", "energy_eV": 2.28, "lengths_Å": {"H163–H159": 0.74, "Si160–H163": 3.46, "Ge12–H159": 3.28}, "stiff_vibrations_per_cm": [2177, 2208, 4378], "bonded_neighbours_Å": {"Ge12": "Ge28 2.47, Ge24 2.47, Ge11 2.57", "H159": "H163 0.74", "Si160": "H162 1.49, H161 1.49, Ge11 2.34", "H163": "H159 0.74"}, "loewdin_charges_e": {"Ge12": 0.03, "H159": 0.03, "Si160": 0.29, "H163": 0.04, "mean of all atoms": 0.03}, "moments_muB": {"cell": 0.0, "Si160": -0.68, "Ge12": 0.44}, "gap_eV": {"r²SCAN+rVV10": 0.84, "HSE06-D3(BJ)": 1.16}, "dipole_e_Å": 0.19}, {"state": "the surface after the step", "is": "a minimum", "stiff_vibrations_per_cm": [2177, 2208], "bonded_neighbours_Å": {"Ge12": "Ge28 2.47, Ge24 2.47, Ge11 2.56", "Si160": "H162 1.49, H161 1.49, Ge11 2.34"}, "loewdin_charges_e": {"Ge12": 0.03, "Si160": 0.28, "mean of all atoms": 0.03}, "moments_muB": {"cell": 2.0, "Si160": 0.7, "Ge12": 0.6}, "gap_eV": {"r²SCAN+rVV10": 0.83, "HSE06-D3(BJ)": 1.15}, "band_edges_from_the_vacuum_eV": {"r²SCAN+rVV10": {"highest_filled": -5.01, "lowest_empty": -4.18}, "HSE06-D3(BJ)": {"highest_filled": -5.17, "lowest_empty": -4.02}}, "dipole_e_Å": 0.17}, {"state": "the leaving gas", "is": "a molecule of H₂", "lengths_Å": {"H163–H159": 0.74}, "stiff_vibrations_per_cm": [4433], "bonded_neighbours_Å": {"H159": "H163 0.74", "H163": "H159 0.74"}, "loewdin_charges_e": {"H159": 0.04, "H163": 0.04, "mean of all atoms": 0.04}, "homo_lumo_gap_eV": {"r²SCAN+rVV10": 10.91, "HSE06-D3(BJ)": 11.49}}]}, "structures": {"about": "Positions in Å of the reacting groups and the atoms that hold them, with the vacuum along +z. The slab is periodic in its plane, so two bonded atoms may be printed a cell apart. The minima and saddles are r²SCAN+rVV10's.", "the path's start": "Ge11 8.73 8.00 15.36; Ge12 11.23 8.00 15.33; Ge24 11.88 6.00 14.07; Ge28 11.88 10.00 14.07; H159 11.77 8.00 16.78; Si160 7.80 7.98 17.55; H161 7.05 9.24 17.79; H162 6.86 6.83 17.68; H163 8.86 7.84 18.58", "the saddle": "Ge11 8.67 8.00 15.29; Ge12 11.25 8.00 15.54; Ge24 11.88 6.06 14.12; Ge28 11.88 9.94 14.11; H159 10.48 8.00 17.98; Si160 7.52 8.00 17.30; H161 7.05 9.24 17.96; H162 7.04 6.77 17.96; H163 9.79 8.00 18.32", "the path's end": "Ge11 8.68 8.00 15.36; Ge12 11.25 8.00 15.42; Ge24 11.89 6.02 14.09; Ge28 11.89 9.98 14.09; H159 10.82 7.91 18.67; Si160 7.37 8.00 17.30; H161 7.45 9.22 18.15; H162 7.44 6.78 18.15; H163 10.28 7.90 19.19"}, "notes_on_the_results": {"doubts": ["On this path the group's Si atom doesn't bond to the site that has lost its H. So the path's reaction energy, and any reverse barrier, are those of a form that lies well above the lowest product.", "The total spin changes between the path's end and the products apart. The crossing between the spin states wasn't calculated, and may lie higher or slow the step.", "The single point of the surface after the step has a force of 0.11 eV/Å, where the run that made its structure had 0.03."]}, "run_times": ["relaxations with the learned potential PET-MAD and D3(BJ) (163 atoms): 36 s on 8 vCPUs (AMD EPYC).", "search for the step's paths with the learned potential PET-MAD and D3(BJ) (163 atoms): 4,776 s on 16 vCPUs (AMD EPYC).", "r²SCAN+rVV10 relaxation in our DFT code, with the learned potential PET-MAD choosing the steps, 3 runs (161 to 163 atoms): 119 to 859 s each on 16 vCPUs (AMD EPYC, Intel Xeon).", "r²SCAN+rVV10 single point in our DFT code, with a search for lower electronic states, 10 runs (161 to 163 atoms): 291 to 2,434 s each on 16 vCPUs (AMD EPYC, Intel Xeon).", "r²SCAN+rVV10 search for saddles and their ends in our DFT code, with the learned potential PET-MAD choosing the steps, 2 runs (163 atoms): 3,580 to 11,411 s each on 16 vCPUs (AMD EPYC, Intel Xeon).", "r²SCAN+rVV10 relaxation of a molecule in our DFT code, with the learned potential PET-MAD choosing the steps (2 atoms): 17 s on 8 vCPUs (AMD EPYC).", "r²SCAN+rVV10 single point of a molecule in our DFT code, with a search for lower electronic states (2 atoms): 18 s on 8 vCPUs (AMD EPYC).", "rev-vdW-DF2 single point of a molecule in our DFT code, with a search for lower electronic states (2 atoms): 15 s on 8 vCPUs (AMD EPYC 9755).", "RPBE single point of a molecule in our DFT code, with a search for lower electronic states (2 atoms): 13 s on 8 vCPUs (AMD EPYC 9755).", "HSE06-D3(BJ) single point of a molecule in our DFT code, with a search for lower electronic states (2 atoms): 14 s on 8 vCPUs (AMD EPYC 9755).", "rev-vdW-DF2 single point in our DFT code, with a search for lower electronic states, 2 runs (161 to 163 atoms): 369 to 485 s each on 16 vCPUs (Intel Xeon).", "RPBE single point in our DFT code, with a search for lower electronic states, 2 runs (161 to 163 atoms): 192 to 283 s each on 16 vCPUs (AMD EPYC, Intel Xeon 6975P-C).", "a run of our DFT code that needed more memory, 3 runs (161 to 163 atoms): 524 to 992 s each on 16 vCPUs (AMD EPYC, Intel Xeon).", "HSE06-D3(BJ) single point in our DFT code, with a search for lower electronic states, 2 runs (161 to 163 atoms): 796 to 2,080 s each on 32 vCPUs (Intel Xeon).", "rev-vdW-DF2 single points on 3 structures in our DFT code, with a search for lower electronic states (163 atoms): 1,311 s on 16 vCPUs (AMD EPYC).", "RPBE single points on 3 structures in our DFT code, with a search for lower electronic states (163 atoms): 3,033 s on 16 vCPUs (Intel Xeon).", "HSE06-D3(BJ) single points on 3 structures in our DFT code, with a search for lower electronic states (163 atoms): 3,290 s on 32 vCPUs (AMD EPYC).", "r²SCAN+rVV10 force constants by finite differences in our DFT code, 4 runs (161 to 163 atoms): 1,486 to 11,378 s each on 16 vCPUs (AMD EPYC, Intel Xeon, Intel Xeon 6975P-C).", "r²SCAN+rVV10 force constants by finite differences in our DFT code (2 atoms): 41 s on 8 vCPUs (AMD EPYC 9755).", "search for the lowest product with the learned potential PET-MAD and D3(BJ) (163 atoms): 235 s on 16 vCPUs (AMD EPYC).", "ωB97M-V single point in our DFT code, with a search for lower electronic states (161 atoms): 10,671 s on 32 vCPUs (Intel Xeon)."]}